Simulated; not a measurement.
{"formula": "Rb3VTe2Se2", "space_group": "Fmm2", "property": "spin–orbit splittings at the band edges", "method": {"name": "r²SCAN with spin–orbit coupling", "program": "dft", "known_error": "In our tests on 11 semiconductors with no atom heavier than tellurium, r²SCAN's split-off energies were typically 5% under the measured ones (in Carrier and Wei, arXiv:cond-mat/0403409), while its gaps are usually too narrow, and its spin splittings have had only one test against measurement (Sakano et al., arXiv:1205.3005)."}, "notes": ["The bands, and so the gap, were made self-consistent with spin–orbit coupling, with no atom moved.", "Coordinates of k are in the reciprocal axes of the conventional cell.", "The remaining notes are on the crystal's structure and ground state.", "Without spin–orbit coupling, a narrow gap in r²SCAN+rVV10 of a compound of Sb, Te, Hg or Tl can be too wide as well as too narrow."], "values": {"r²SCAN_gap_without_the_coupling_eV": 1.12, "r²SCAN_gap_with_the_coupling_eV": 1.03, "valence_top_at": "zone-boundary point k = (0, 0, 1)", "conduction_bottom_at": "zone-boundary point k = (0, 0, 1)", "valence_spin_splitting_meV": 0, "valence_spin_splitting_coefficient_α_eV_Å": 0.09, "conduction_spin_splitting_meV": 0, "conduction_spin_splitting_coefficient_α_eV_Å": 0.06}, "structure": {"cell": {"a": 10.844, "b": 12.788, "c": 8.684}, "sites": [["Rb", "4a", 0, 0, 0], ["Rb", "8b", 0.25, 0.25, 0.0983], ["V", "4a", 0, 0, 0.5173], ["Te", "8c", 0, 0.164, 0.3527], ["Se", "8d", 0.1697, 0, 0.6672]], "relaxed_in": "r²SCAN+rVV10", "starting_structure": "a calculated one from the Open Quantum Materials Database"}, "ground_state": {"method": "r²SCAN+rVV10", "program": "dft", "energy_above_hull_meV_per_atom": 58, "magnetic_order": "none"}, "notes_on_the_results": {"notes": ["Without the coupling, the valence edge at the zone-boundary point k = (0, 0, 1) has three levels within 234 meV. With it, the second pair of levels there lies 240 meV lower than the first, and the third 441 meV lower. The closest fit to one threefold level has a split-off energy of 273 meV. That doesn't count as a value, since the fit misses one of the levels by 35 meV.", "Without the coupling, the conduction edge isn't a threefold level that lies clear of the other bands, so it gets no split-off energy.", "Spins at the valence edge: the band's two branches lie within 1 meV of each other. Near the zone-boundary point k = (0, 0, 1) they part by 2αk, with a linear coefficient α of 0.09 eV Å across [0 0 1] and next to nothing along it. The spins turn the opposite way to k as k goes round the point, in Dresselhaus's pattern. Their component along any one axis makes up at most 72% of their squared length, with each direction of k weighted by its splitting squared. But the spin–orbit field that splits the branches keeps less to one axis than the spins do, since they follow it more fully along some axes than along others. The field's share, which is the largest α² over the sum of α² along α's three principal axes, is 57%, and counts as the overall share. Rashba's pattern makes up 5% of the spins' squared length, with the same weights.", "Spins at the conduction edge: the band's two branches lie within 1 meV of each other. Near the zone-boundary point k = (0, 0, 1) they part by 2αk, with a linear coefficient α of 0.06 eV Å along [0 1 0], under 0.05 along [1 0 0], and next to nothing at right angles to both. The spins turn the opposite way to k as k goes round the point, in Dresselhaus's pattern. Their component along any one axis makes up at most 81% of their squared length, with each direction of k weighted by its splitting squared. Rashba's pattern makes up 11% of the spins' squared length, with the same weights."]}, "run_times": {"this_property": ["r²SCAN single point, 2 runs (8 atoms): 20 s (45 k-points) and 24 s (144 k-points) on 4 vCPUs (Intel Xeon).", "r²SCAN single point with band energies, 2 runs (8 atoms, 45 k-points): 22 s (bands at 4 k-points) and 47 s (bands at 50 k-points) on 4 vCPUs (Intel Xeon).", "r²SCAN+SOC single point with band energies (8 atoms, 45 k-points, with a search for the band edges over many further k-points): 21 s on 16 vCPUs (AMD EPYC).", "Together these used 13 vCPU-minutes."]}}